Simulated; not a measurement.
{"formula": "CoCr(BO3)2", "space_group": "R-3", "property": "magnetic ground state among collinear orders", "method": {"name": "r²SCAN+U (U = 2.3 eV on Co and 1 eV on Cr)", "program": "dft", "known_error": "On oxides and halides with a U in our tests, it told rightly whether a magnet has a net moment or is an antiferromagnet in 158 of 184, missed measured ordered moments by 0.3 μB on average, and gave an order to 10 of 11 that really have none. Its competing phases and elements may have used one too. Put on one zero, their energies agreed within 0.13 meV per atom in nine of ten, but about one magnetic run in fifty ended in another state."}, "notes": ["The moments are spins alone, and a site's is that within a sphere whose radius is about 0.4 of its atom's shortest bond.", "In our tests on oxides, the gap in r²SCAN with a U missed measured ones by 0.5 eV on average, and was about as often too wide as too narrow."], "caution": "Some of these results are doubtful; see the notes after them.", "structure": {"cell": {"a": 4.525, "c": 14.041}, "sites": [["Co", "3a", 0, 0, 0], ["Cr", "3b", 0, 0, 0.5], ["B", "6c", 0, 0, 0.2535], ["O", "18f", 0.0059, 0.3067, 0.748]], "relaxed_in": "r²SCAN+U (U = 2.3 eV on Co and 1 eV on Cr)", "starting_structure": "a calculated one from the Open Quantum Materials Database"}, "values": {"magnetic_order": "antiferromagnetic", "kind_of_order_is_decided_in_this_method": true, "net_moment_μB_per_formula_unit": 0.0, "site_moments_μB": {"Cr": [2.46, -2.46]}, "list_of_orders": [{"order": "the ground state's order (spins opposed in 2/3 of the Cr–Cr pairs at 4.52 Å and 2/3 at 5.36 Å)", "energy_meV_per_magnetic_atom": -10.7}, {"order": "parallel spins", "energy_meV_per_magnetic_atom": 0}, {"order": "spins opposed in 2/3 of the Cr–Cr pairs at 4.52 Å and 1/3 at 5.36 Å", "energy_meV_per_magnetic_atom": 12.4}, {"order": "spins opposed in none of the Cr–Cr pairs at 4.52 Å and all at 5.36 Å", "energy_meV_per_magnetic_atom": 13.7}]}, "ground_state": {"method": "r²SCAN+U", "program": "dft", "energy_above_hull_meV_per_atom": 30}, "notes_on_the_results": {"notes": ["By their coarse meshes of k-points, the list's energies can be several meV off.", "Spins are opposed in 2/3 of the Cr–Cr pairs at 4.52 Å and in 2/3 at 5.36 Å. The spins form alternating (012) layers, 3.4 Å apart.", "This is the lowest state found from ten collinear starts. The list's distances and energies, per Cr, are from rougher runs with fewer k-points, on the structure relaxed from parallel spins. With the two compared states relaxed and with the full k-points, this state lies 11.2 meV per Cr below parallel spins. The list leaves out the state without moments, which lies at +3056.", "A run that starts from free atoms' orbitals, with high parallel spins, ends instead in a metal. That lies 79 meV per atom above the lowest state that a search of the orbitals finds, with both on a starting guess that a learned potential had relaxed and DFT hadn't."]}}